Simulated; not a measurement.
{"formula": "NpSi", "space_group": "Cmcm", "property": "surface energy and work function", "of": {"face": "(0 0 1)", "termination": "Si, with 2 Np at 1.21 Å beneath it as cut"}, "method": {"name": "r²SCAN on a slab", "program": "dft", "known_error": "In our r²SCAN tests on four faces of Fe and Ni, work functions were 0.25 to 1.0 eV too low, and Fe's mean surface energy matched measurement; other magnets' are untested."}, "notes": ["The slab was started in the crystal's magnetic order, and no other was tried at the face.", "Its f electrons can settle in other orbitals than the crystal's, which isn't checked directly. In our tests that moved a metal's surface energy by about 0.1 J/m², and made an oxide's far too high.", "The surface stress is rough: in our test on one face of a metal, it went from 0.8 to 1.9 N/m with the mesh and the thickness.", "The moments are sizes, for each element's outermost atoms, however deep those lie. Each is within a sphere whose radius is about 0.4 of its atom's shortest bond, so a change in that bond at the face changes the value by that alone.", "The cut breaks 21.3 Np–Si (3.01 to 3.03 Å), 3.6 Np–Np (3.46 Å) and 3.6 Si–Si (2.53 Å) bonds per nm², for the two new faces together.", "The slab is bare and stoichiometric. A learned potential (PET-OMat) chose its cut and starting positions, from which r²SCAN relaxed it. A reconstruction may have been missed, and no other thickness was tried.", "The values leave out spin–orbit coupling.", "The remaining notes are on the crystal's structure and ground state.", "A real form can lie above another if it is made at high pressure or temperature. DFT can also misrank two forms, as r²SCAN puts rutile above anatase, and hcp Co above bcc.", "A partly filled 5f shell has several states in r²SCAN, and a calculation can end in one that is up to 0.1 eV per atom above the lowest, with another gap and another ranking of the magnetic orders. In our tests, r²SCAN's volumes for metals with moments on uranium, plutonium or americium ran from 6% too small to 15% too large.", "The ground state's moments on neptunium are the spins alone, without the orbital moments that spin–orbit coupling brings. The real moments on neptunium, and their order, may be quite different, and in many such metals they vanish.", "DFT can miss strong correlation in the 5f bands of neptunium, so the real states at the Fermi level may be quite different.", "r²SCAN can give a metal moments that are too large, or that the real one lacks, and can choose the wrong order."], "caution": "The crystal's structure or ground state is in some doubt; see the notes after the results.", "structure": {"cell": {"a": 4.414, "b": 12.751, "c": 6.387}, "sites": [["Np", "4c", 0, 0.0524, 0.25], ["Np", "4c", 0, 0.7753, 0.25], ["Si", "8f", 0, 0.4051, 0.0584]], "relaxed_in": "r²SCAN", "starting_structure": "a measured one from the Crystallography Open Database", "slab": {"atoms": 32, "thickness_A": 12.8, "surface_cell": {"a": 6.74, "b": 8.83, "gamma": 109.0}}}, "values": {"surface_energy_J_per_m2": 1.36, "work_function_eV": 4.01, "tensile_surface_stress_averaged_over_directions_N_per_m": 1.1, "outer_atoms_move_out_from_slab_middle_A": {"Si": -0.1}, "moment_within_spheres_of_topmost_atoms_μB": {"Np": 3.77}, "their_moment_within_spheres_in_the_crystal_μB": {"Np": 3.67}}, "ground_state": {"method": "r²SCAN", "program": "dft", "energy_above_hull_meV_per_atom": 24, "magnetic_order": "antiferromagnetic"}, "notes_on_the_results": {"notes": ["Another cut of this face gives 1.36 J/m².", "The remaining notes are on the crystal's structure and ground state.", "Its volume ends 7% larger than in the measured structure from which it began, which is beyond the usual error.", "The crystal lies 24 meV per atom above another structure of this formula, a measured one (COD 1531249) in space group Pnma.", "In its magnetic order, a distortion shifts atoms by up to 0.02 Å, which is averaged out in the structure that is given."]}, "run_times": {"this_property": ["The learned potential PET-OMat, first guess at the structure, which DFT may not use (16 atoms): 12 s on 4 vCPUs (Intel Xeon).", "The learned potential PET-OMat, screening and relaxations of candidate slabs, 3 runs (at most 96 atoms): from 35 s (1 face) to 5.4 min (13 faces) on 16 vCPUs (AMD EPYC), summing to 7.1 min.", "r²SCAN relaxation in a fixed cell, with its SCF unconverged (48 atoms, 20 k-points, spin-polarised, cell with vacuum, 3 steps): 4.0 min on one H100 GPU.", "r²SCAN relaxation in a fixed cell, with its SCF unconverged, 2 runs (spin-polarised, cell with vacuum): 44 min (32 atoms, 30 k-points, 5 steps) and 65 min (80 atoms, 9 k-points) on 16 vCPUs (Intel Xeon).", "r²SCAN relaxation in a fixed cell, 2 runs (spin-polarised, cell with vacuum): 1.9 h (32 atoms, 30 k-points, 8 steps) and 2.6 h (48 atoms, 20 k-points, 7 steps) on 32 vCPUs.", "r²SCAN relaxation in a fixed cell (32 atoms, 30 k-points, spin-polarised, cell with vacuum, 5 steps): 56 min on 16 vCPUs (Intel Xeon).", "r²SCAN single point, 2 runs (spin-polarised): 2.3 min (16 atoms, 630 k-points) and 55 min (48 atoms, 42 k-points, cell with vacuum) on one H100 GPU.", "r²SCAN single point, 3 runs (spin-polarised): from 9.6 min (16 atoms, 693 k-points) to 62 min (32 atoms, 63 k-points, cell with vacuum) on 32 vCPUs (Intel Xeon), summing to 1.9 h.", "r²SCAN relaxation in a fixed cell, unfinished (80 atoms, 9 k-points, spin-polarised, cell with vacuum): 5.0 h on 32 vCPUs (Intel Xeon).", "r²SCAN single point, with its SCF unconverged, 2 runs (32 atoms, 63 k-points, spin-polarised, cell with vacuum): 19 to 46 min each on 16 vCPUs.", "Together these used 427 vCPU-hours and 62 min of an H100.", "These runs were for 4 cuts of its faces together."]}}